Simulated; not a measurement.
{"formula": "FeIr3", "space_group": "Pm-3m", "property": "dilute substitutional solute", "of": {"solute": "Cu"}, "method": {"name": "r²SCAN supercell, relaxed in a fixed cell and corrected for its strain", "program": "dft", "known_error": "In pure non-magnetic metals, plain r²SCAN missed 22 measured heats of solution by 0.13 eV on average and up to 0.5, 32 changes of volume by 0.6 Å³ and up to 3.8, with transition metals' the worst, and 18 bindings with a vacancy by 0.07 eV and up to 0.2, and all three heats at saturation were 0.3 to 0.7 eV too high; no compound was checked; no magnet was checked in this functional."}, "notes": ["One atom of Cu took the place of one of Ir or Fe in an antiferromagnetic supercell of 64 atoms that repeats every 10.7 Å, and the atoms were relaxed in the fixed cell. Each of three unlike sites was calculated.", "The values leave out spin–orbit coupling.", "The remaining notes are on the crystal's structure and ground state.", "A real form can lie above another if it is made at high pressure or temperature. DFT can also misrank two forms, as r²SCAN puts rutile above anatase, and hcp Co above bcc.", "r²SCAN puts the magnetic metals Cr, Fe and Co too low in energy beside many of their compounds, so one that has been made can seem unstable, most of all where that element is among its competing phases.", "r²SCAN can give a metal moments that are too large, or that the real one lacks, and can choose the wrong order."], "caution": "The crystal's structure or ground state is in some doubt; see the notes after the results.", "structure": {"cell": {"a": 3.806}, "sites": [["Fe", "1a", 0, 0, 0], ["Ir", "3c", 0, 0.5, 0.5]], "relaxed_in": "r²SCAN", "starting_structure": "a calculated one from the Materials Project"}, "values": {"replaces": "Ir", "heat_of_solution_from_its_element_eV": 0.27, "chemical_potential_of_the_replaced_atom_for_that_heat_from_its_element_eV": -0.03, "heat_of_solution_at_saturation_eV": 0.27, "change_of_volume_Å3_per_solute_atom": -2.0}, "ground_state": {"method": "r²SCAN", "program": "dft", "energy_above_hull_meV_per_atom": 31, "magnetic_order": "antiferromagnetic"}, "notes_on_the_results": {"notes": ["Its heat of solution on Ir is 0.27 eV, counted from fcc Cu (space group Fm-3m). By these energies the host lies above a mixture of other phases, and so can't grow in equilibrium. The conditions that those would set stand in for its growth, with a chemical potential, counted from the element at 0 K, of −0.03 eV for Ir. The heat would be 0.29 eV on Ir and 0.72 eV on Fe. None of the compounds of Cu that were calculated would form first in that growth, so the heat at saturation is the same. The higher the heat at saturation, the less dissolves. The host lies 31 meV per atom above its competing phases of other formulas, and is taken as level with them for the chemical potentials, which is a convention: setting them by the host and some of those phases could move a heat by many times that much.", "With the Cu on Ir, relaxing moves the nearest atoms: 8 Ir by under 0.01 Å; 4 Fe by under 0.01 Å. The Cu stays on the site, and as nearest neighbours has 8 Ir at 2.69 Å and 4 Fe at 2.70 Å. By the cell's stress and the host's bulk modulus, each atom of Cu would shrink the crystal by 2.0 Å³, or 15% of a mean atom's volume. The Cu itself has next to no moment. The cell has a net moment of 0.17 μB.", "On Ir the Cu would change the volume by −2.1 Å³, and has 8 Ir at 2.69 Å and 4 Fe at 2.70 Å. On Fe it would change the volume by −0.2 Å³, and has 12 Ir at 2.70 Å.", "No site between the atoms was calculated. Each cell was relaxed again after the Cu had been pushed 0.3 Å off its place, so that no symmetry could hold it. That gained no more than 0.02 eV. A lower form may still have been missed. Zero-point motion and the entropy of vibrations are left out.", "The remaining notes are on the crystal's structure and ground state.", "Another structure of this formula, one from the Materials Project in space group I4/mmm, lies 16 meV per atom below the crystal.", "In its magnetic order, a distortion strains the crystal by up to 0.6%, which is averaged out in the structure that is given."]}, "run_times": {"this_property": ["Choice of a supercell: 3 s on 16 vCPUs (AMD EPYC).", "r²SCAN single point (8 atoms, 1,536 k-points, spin-polarised): 13 s on 16 vCPUs (Intel Xeon).", "r²SCAN single point, 11 runs (spin-polarised): from 13 s (8 atoms, 1,536 k-points) to 6.8 min (64 atoms, 192 k-points) on 16 vCPUs (AMD EPYC), summing to 16 min.", "r²SCAN relaxation in a fixed cell, 9 runs (64 atoms, 16 k-points, spin-polarised): from 32 s (3 steps) to 3.4 min (5 steps) on 16 vCPUs (AMD EPYC), summing to 13 min.", "Together these used 8.0 vCPU-hours.", "Its runs, timed or not, include those on the perfect crystal, but not any shared ones behind its elements' energies and its competing phases."]}}